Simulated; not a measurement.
{"formula": "LaAu", "space_group": "Pnma", "property": "relaxed structure and ground state", "method": {"name": "revPBE+D3", "program": "dft", "in_general": "The crystal is relaxed with density functional theory in a plane-wave PAW code, using revPBE+D3, with spin. That is revPBE, a GGA functional, with the D3(BJ) correction for dispersion forces. DFT starts from a learned potential's guess (PET-MAD or PET-OMat) where that lies near the starting structure, and from the starting structure too where the guess goes far. A few collinear magnetic orders are tried wherever a moment survives, and the relaxation keeps the starting symmetry unless such an order lowers it. All this is at 0 K, for perfectly ordered crystals, without zero-point energy, spin–orbit coupling or a Hubbard U."}, "structure": {"cell": {"a": 7.386, "b": 4.817, "c": 5.933}, "sites": [["La", "4c", 0.1828, 0.25, 0.1447], ["Au", "4c", 0.0427, 0.25, 0.6528]], "relaxed_in": "revPBE+D3", "starting_structure": "a calculated one from the Materials Project", "before_relaxation": {"space_group": "Pnma", "cell": {"a": 7.651, "b": 4.894, "c": 5.885}, "sites": [["La", "4c", 0.1878, 0.25, 0.147], ["Au", "4c", 0.0399, 0.25, 0.6513]]}}, "values": {"volume_Å3_per_atom": 26.38, "density_g_per_cm3": 10.57, "formation_energy_eV_per_atom": -0.721, "band_gap_eV": 0.0, "magnetic_order": "none"}, "notes_on_the_results": {"notes": ["Relaxed LaAu: space group Pnma, 8 atoms in the primitive cell, 26.38 Å³ per atom, 10.57 g/cm³", "Neighbours: La has 7 Au at 3.10 to 3.19 Å and 8 La (2 at 3.90, 4 at 3.95 and 2 at 4.00 Å). Au has 2 Au at 3.08 Å and 7 La at 3.10 to 3.19 Å.", "Formation energy: −0.721 eV per atom, from double hcp La (space group P6_3/mmc) and fcc Au (space group Fm-3m).", "Magnetism: no moments. No lower state came from starting with parallel or opposed spins.", "Band gap (revPBE+D3): none, so it is a metal. The density of states at the Fermi level, averaged over about 0.1 eV, is 0.85 per eV per atom."]}, "run_times": {"this_calculation": ["revPBE+D3 single point, 10 runs (8 atoms): from 14 s to 48 s (both of those: 160 k-points, spin-polarised, light settings) on 4 vCPUs, summing to 4.8 min.", "revPBE+D3 single point, 2 runs (16 atoms, 105 k-points, spin-polarised, light settings): 14 to 19 s each on 16 vCPUs.", "revPBE+D3 relaxation (8 atoms, 180 k-points, 6 steps): 41 s on 4 vCPUs (Intel Xeon).", "revPBE+D3 single point with band energies (8 atoms, 200 k-points, bands at 180 k-points): 29 s on 4 vCPUs (Intel Xeon).", "s-dftd3, D3 dispersion energies at several volumes (8 atoms): 1 s on 4 vCPUs (Intel Xeon).", "Together these used 33 vCPU-minutes."]}}